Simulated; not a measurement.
{"formula": "K3TlBr4", "space_group": "I4/mmm", "property": "refractive index and optical absorption", "method": {"name": "r²SCAN+rVV10 by independent particles, moved to HSE06's gap, without excitons, local fields, phonons or spin–orbit coupling", "program": "dft", "known_error": "In our tests on 54 crystals with direct gaps over 1.2 eV, it missed the refractive index measured below the gap by 3% on average, while Abbe numbers were about a quarter too high, and absorption near the edge was often only half the measured."}, "notes": ["If p, d or f levels of Tl form a band edge, spin–orbit coupling mixes them, which can shrink the spread between polarisations.", "The onsets share the error of HSE06's gap. In our tests on ten halides of Tl or Pb, HSE06 without spin–orbit coupling missed the measured gap by 0.3 eV on average, either way.", "In our tests on five halides of Tl or Pb, HSE06's gap with the coupling was 0.4 to 1.0 eV narrower than the measured one.", "Coordinates of k are in the reciprocal axes of the conventional cell.", "The remaining notes are on the crystal's structure and ground state.", "Without spin–orbit coupling, the gap in r²SCAN+rVV10 of a halide of Tl or Pb is typically about 10% too narrow.", "With spin–orbit coupling a gap in r²SCAN+rVV10 is usually too narrow, so it needn't be nearer the real one than the gap without."], "caution": "Some of these results are doubtful; see the notes after them.", "values": {"refractive_index_at_long_wavelengths": 1.78, "electronic_permittivity": 3.18, "refractive_index_at_589_nm": 1.84, "refractive_index_at_589_nm_by_polarisation": {"across c": 1.85, "along c": 1.81}, "birefringence_at_long_wavelengths": 0.032, "birefringence_at_589_nm": 0.046, "abbe_number": 20, "onset_of_direct_absorption_at_1_per_μm_eV": 3.99, "onset_above_band_gap_eV": 0.02, "onset_of_direct_absorption_at_10_per_μm_eV": 4.22, "direct_absorption_at_589_nm_per_μm": 0, "efficiency_of_an_ideal_solar_cell_0.5_μm_thick_by_direct_absorption_percent": 0.0}, "structure": {"cell": {"a": 6.555, "c": 13.122}, "sites": [["K", "2a", 0, 0, 0], ["K", "4d", 0, 0.5, 0.25], ["Tl", "2b", 0, 0, 0.5], ["Br", "4c", 0, 0.5, 0], ["Br", "4e", 0, 0, 0.2472]], "relaxed_in": "r²SCAN+rVV10", "starting_structure": "a calculated one from the Alexandria database"}, "ground_state": {"method": "r²SCAN+rVV10", "program": "dft", "energy_above_hull_meV_per_atom": 7, "magnetic_order": "none"}, "notes_on_the_results": {"notes": ["Every transition is moved up by 0.42 eV, which makes the least direct gap 3.98 eV, as in HSE06. That is also its band gap, to within 0.02 eV.", "The transition across r²SCAN+rVV10's least direct gap, at the zone-boundary point k = (0.5, 0.5, 0), is allowed: its Kane energy 2|p|²/m is 2.91 eV, as a mean over polarisations (4.4 across c and 0.00 along c).", "Some polarisation reaches 1 per μm at 3.98 eV, and at 4.57 eV all of them do, a spread of 0.58 eV. By axis, it is first reached at 3.98 eV across c and 4.57 eV along c.", "Up to 11 eV, the mean ε₂, smoothed by 0.1 eV, has 5 peaks, of which the lowest in energy and the most prominent are 2.5 at 4.9 eV, 4.5 at 6.3 eV, 3.4 at 8.1 eV and 4.0 at 9.2 eV.", "Spin–orbit coupling, which is left out, narrows the least direct gap by 0.57 eV, and may move the onsets by as much."]}, "run_times": {"this_property": ["HSE06 single point with band energies (8 atoms, 16 k-points, bands at 2 k-points): 11 s on 16 vCPUs (Intel Xeon).", "r²SCAN+rVV10 single point with independent-particle optics (8 atoms, 75 k-points, 83 bands, k·p interpolation between the k-points): 23 s on 4 vCPUs (AMD EPYC).", "r²SCAN+rVV10 single point with independent-particle optics (8 atoms, 75 k-points, 1 k-point for the optics, 23 empty bands): 13 s on 4 vCPUs (AMD EPYC).", "Together these used 5.3 vCPU-minutes."]}}